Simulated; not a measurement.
{"step": "CFO* → CO* + F*", "face": "Ir(211)", "about": "Part of a network of reactions for the thermal atomic layer deposition of Ir on itself. The slab was cut from the crystal at rev-vdW-DF2's lattice (a = 3.859 Å), and is 8.5 Å thick, with its lowest 50% of atoms held. It has (111) terraces three atoms wide, between (100) steps. In rev-vdW-DF2's tests of this slab with Cl, CO and an adatom, a finer k-mesh than the energies' moved an energy of adsorption by up to 0.008 eV (0.4%), a wider cell (where the site was the same) by 0.009 eV (0.5%), and more held layers by 0.02 eV (1.2%), where the percentages are of those energies' mean size.", "method": "Plane-wave PAW DFT in our DFT code. rev-vdW-DF2 made the structures and vibrations, from starts that learned potentials proposed, and r²SCAN+rVV10, optB88-vdW and RPBE are single points on those structures. optB88-vdW is close kin to rev-vdW-DF2, so their agreement shows little, and RPBE has no dispersion, so it binds large fragments too weakly. A star marks what is adsorbed. Each fragment is alone in its cell on a clean face, where a film that grows is crowded and rough. Energies are electronic, with no zero-point energy unless they say so. The slab is Ir72, with its lowest 36 atoms held, in a cell of 1.09 nm² by 25 Å, with a dipole correction. Its k-mesh is 2×2 shifted for structures and 3×3 shifted for energies, which are extrapolated from a Gaussian smearing of 0.2 eV. Each energy had a search for lower electronic states. rev-vdW-DF2's also tested for a magnet, and the other methods have spin only where it found one. Wavenumbers are with the slab held still, so by the reduced mass the stretch of a bond to one of its atoms is too low, by up to about half where that atom is much the lighter. Reactants and products are each at their lowest found, and apart, from runs that aren't among those timed here. Atoms count as bonded within 1.22 times the sum of their covalent radii plus 0.1 Å, and hollows of different stacking aren't told apart.", "search": "The learned potential PET-MAD began 18 scans and 40 guesses with the bonds half made, and refined the lowest, which it also tried at 24 other places. Another learned potential climbed from 32 copies of the lowest tops. DFT tried 3 of the lowest paths, and a lower one may exist. Moves between sites and conformers are taken to be faster than the step. One calculator jumped between all these structures, which is the likely cause of any warning on its trajectory's energy.", "known_errors": ["Against 15 barriers of small molecules on Ru, Rh, Ir and NiAl, derived from measurements (three are those of functionals that match molecular beams, one of them RPBE), the mean absolute error was 0.41 eV (46% of the mean size) in rev-vdW-DF2, 0.50 (55%) in r²SCAN+rVV10, 0.35 (39%) in optB88-vdW and 0.16 (18%) in RPBE. On average rev-vdW-DF2 put the 7 from the gas 0.56 eV (77%) too low, the 5 splittings on the surface 0.29 eV (31%) too low and the 3 recombinations 0.28 eV (22%) too high. In rev-vdW-DF2, 29 differences between them of over 0.2 eV (0.87 on average) were 58% off, and 86% had the right sign. So rev-vdW-DF2 missed our pass mark (0.2 eV and 25%, with differences under 50% off and 85% right in sign). RPBE met it. Trends between faces are barely tested. No measured case had a halogen, a precursor or a large ligand, or was on Mo or a silicide.", "A random 162 steps were searched again on PET-MAD alone, about three times as hard and from another seed. In rev-vdW-DF2 its top was over 0.1 eV lower (about 14% of a typical barrier) in 24, and that much higher in 11. Only 10 of the lower ones were converged saddles that lead to the products, and those were at most 0.5 eV lower.", "As a test of the program alone, VASP made r²SCAN+rVV10 single points on the same structures for 1099 steps of smaller fragments without spin. Its barriers differed from our DFT code's by a mean 0.004 eV (0.6% of their mean size), and by at most 0.03."], "outcome": "The top is a saddle that was converged on DFT's forces, with a negative curvature along its mode. DFT relaxations from its two sides gave the structures before and after it. Those could stop at 0.05 eV/Å, so either may be a shelf and no true minimum. The saddle's mode hardly changes the reacting C–F distance, so it's mainly another motion, such as a turn, a slide or an approach to the slab.", "top_above_the_reactants_eV": {"rev-vdW-DF2": 0.54, "r²SCAN+rVV10": 0.61, "optB88-vdW": 0.51, "RPBE": 0.43, "range": "0.18 eV, 34% of their mean size (0.10 eV without RPBE)"}, "reaction_energy_eV": {"rev-vdW-DF2": -1.0, "r²SCAN+rVV10": -1.13, "optB88-vdW": -1.06, "RPBE": -1.1, "range": "0.13 eV, 12% of their mean size (0.13 eV without RPBE)", "signs": "agree"}, "rates": {"about": "By transition-state theory, at kT/h over the highest in free energy of the top and the two sides, with no tunnelling, diffusion or count of equivalent paths. Where two fragments meet, a constant is per site, and is to be multiplied by both coverages. The adsorbate's atoms vibrate harmonically on a rigid slab, with imaginary modes and those under 50 cm⁻¹ raised to that, which understates the entropy of what is loosely bound.", "°C": [200, 300, 400], "forward": {"rev-vdW-DF2_zero_point_change_to_the_top_eV": -0.03, "rev-vdW-DF2_prefactor_over_the_top_at_300_°C_per_s": "1.4e+13", "log10_rate_constant_per_s": {"rev-vdW-DF2": [7.6, 8.6, 9.3], "r²SCAN+rVV10": [6.9, 8.0, 8.8], "optB88-vdW": [8.0, 9.0, 9.6], "RPBE": [8.9, 9.6, 10.2], "range": [2.0, 1.6, 1.4], "range_without_RPBE": [1.1, 1.0, 0.8]}}, "backward": {"rev-vdW-DF2_zero_point_change_to_the_top_eV": 0.01, "rev-vdW-DF2_prefactor_over_the_top_at_300_°C_per_s": "1.8e+12", "log10_rate_constant_per_s": {"rev-vdW-DF2": [-4.3, -1.4, 0.6], "r²SCAN+rVV10": [-6.4, -3.2, -0.9], "optB88-vdW": [-4.5, -1.6, 0.4], "RPBE": [-4.1, -1.3, 0.7], "range": [2.3, 1.9, 1.6], "range_without_RPBE": [2.1, 1.8, 1.5]}}}, "in_rev-vdW-DF2": {"apart": {"CFO*": "O to 1 Ir; C to 1 Ir", "CO*": "C to 1 Ir", "F*": "F to 2 Ir"}, "along_the_path": {"before": {"eV_against_the_top_on_the_structures_mesh": -0.53, "parting_C2–F3_Å": 1.34, "bonded": "O to 1 Ir; C to 1 Ir"}, "top": {"eV_against_the_top_on_the_structures_mesh": 0.0, "parting_C2–F3_Å": 1.42, "bonded": "C to 1 Ir"}, "after": {"eV_against_the_top_on_the_structures_mesh": -1.41, "parting_C2–F3_Å": 3.06, "bonded": "C to 1 Ir; F to 1 Ir"}}, "at_the_top": {"bonds_to_the_slab_Å": {"C2–Ir(s)": [1.99]}, "own_bonds_Å": {"O1–C2": 1.2, "C2–F3": 1.42}, "bader_charge_e": -0.36, "bader_charges_e": {"O1": -1.09, "C2": 1.32, "F3": -0.59}, "work_function_eV": {"clean": 5.53, "with_it": 6.13}, "d_band_centre_of_the_bonded_atoms_when_clean_eV": -1.9, "largest_move_of_a_slab_atom_Å": 0.04, "wavenumbers_cm-1": "56i 28 51 221 285 494 603 818 1703", "structure_Å": "O1 0.00 0.00 2.73; C2 -0.82 0.45 1.98; F3 -1.75 1.38 2.50; Ir(s) -1.08 0.09 0.04"}}, "run_times": ["a search for a fragment's poses with the learned potential PET-MAD (75 atoms): 370 s on 16 vCPUs (AMD EPYC).", "a search for a step's saddles with the learned potential PET-MAD (75 atoms): 1,679 s on 16 vCPUs (Intel Xeon).", "rev-vdW-DF2 search for a saddle and its ends in our DFT code, with the learned potential PET-MAD choosing the steps, 2 runs (75 atoms): 511 to 4,088 s each on 16 vCPUs (AMD EPYC, Intel Xeon).", "rev-vdW-DF2 relaxation of a slab in our DFT code (72 atoms): 37 s on 16 vCPUs (AMD EPYC).", "rev-vdW-DF2 single point on a slab in our DFT code, with a search for lower electronic states, 3 runs (72 to 75 atoms): 23 to 551 s each on 16 vCPUs (AMD EPYC, Intel Xeon).", "r²SCAN+rVV10 single point on a slab in our DFT code, with a search for lower electronic states, 2 runs (72 to 75 atoms): 120 to 189 s each on 16 vCPUs (AMD EPYC).", "optB88-vdW single point on a slab in our DFT code, with a search for lower electronic states, 2 runs (72 to 75 atoms): 48 to 83 s each on 16 vCPUs (AMD EPYC, Intel Xeon).", "RPBE single point on a slab in our DFT code, with a search for lower electronic states, 2 runs (72 to 75 atoms): 37 to 44 s each on 16 vCPUs (AMD EPYC).", "searches for saddles and their ends with a learned potential, and not DFT (75 atoms): 21 s on one shared H100.", "rev-vdW-DF2 force constants of an adsorbate by finite differences in our DFT code (75 atoms): 337 s on 16 vCPUs (AMD EPYC)."]}